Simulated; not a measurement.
{"formula": "C12H12AgK5N2O22S4", "space_group": "P-1", "property": "point defect", "of": {"defect": "C vacancy", "site": ["C", "2i", 0.2253, 0.5409, 0.598]}, "method": {"name": "r²SCAN+rVV10 supercell at one k-point, searched from several starting structures in PBEsol, corrected for its size, and set against HSE06's band edges", "program": "VASP 6.6.1, with our DFT code for the band edges and the permittivity, and pydefect 0.10.1 for the correction"}, "notes": ["Only the nearest neighbours are listed, so longer bonds may be left out.", "The remaining notes are on the crystal's structure and ground state.", "r²SCAN+rVV10 puts Cu's and Ag's filled d levels too high, so such a compound's gap is typically 0.8 to 1.5 eV too narrow, and can close."], "caution": "Some of these results are doubtful; see the notes after them.", "structure": {"cell": {"a": 6.926, "b": 8.982, "c": 11.032, "alpha": 87.51, "beta": 84.58, "gamma": 77.68}, "sites": [["K", "1a", 0, 0, 0], ["K", "2i", 0.2406, -0.0082, 0.5296], ["K", "2i", 0.4131, 0.1178, 0.1944], ["Ag", "1c", 0, 0.5, 0], ["C", "2i", 0.2253, 0.5409, 0.598], ["C", "2i", 0.2182, 0.595, 0.7129], ["C", "2i", 0.3231, 0.3906, 0.5721], ["C", "2i", 0.312, 0.501, 0.805], ["C", "2i", 0.4054, 0.282, 0.6657], ["C", "2i", 0.3957, 0.3513, 0.7833], ["O", "2i", 0.0404, 0.1662, 0.3484], ["O", "2i", 0.0427, 0.2494, 0.1346], ["O", "2i", 0.0843, 0.808, 0.3645], ["O", "2i", 0.116, 0.593, 0.1596], ["O", "2i", 0.2158, 0.874, 0.7748], ["O", "2i", 0.2653, 0.4427, 0.3713], ["O", "2i", 0.3065, 0.8355, 0.1282], ["O", "2i", 0.3601, 0.1193, 0.9252], ["O", "2i", 0.4295, 0.2184, 0.4192], ["O", "2i", 0.4786, 0.1429, 0.651], ["O", "2i", 0.4625, 0.3327, 1.0111], ["N", "2i", 0.3388, 0.3485, 0.4488], ["H", "2i", 0.2057, 0.5106, 0.1981], ["H", "2i", 0.1706, 0.8392, 0.2981], ["H", "2i", 0.1577, 0.6136, 0.526], ["H", "2i", 0.0598, 0.7144, 0.335], ["H", "2i", 0.192, 0.6721, 0.1377], ["H", "2i", 0.3209, 0.5467, 0.8935], ["S", "2i", 0.0789, 0.7766, 0.7529], ["S", "2i", 0.4816, 0.2337, 0.9078]], "relaxed_in": "r²SCAN+rVV10", "starting_structure": "a measured one from the Crystallography Open Database"}, "values": {"stable_charges": null, "transition_levels": null, "formation_energy_with_fermi_level_at_valence_band_top_eV": null, "formation_energy_with_fermi_level_in_mid_gap_eV": null}, "ground_state": {"method": "r²SCAN+rVV10", "program": "our DFT code", "energy_above_hull_meV_per_atom": 274, "magnetic_order": "none"}, "notes_on_the_results": {"notes": ["Charges from +2 to −2 were calculated, in a supercell of 116 atoms whose images lie 10.1 Å apart. There, at one mean-value k-point, away from Γ, VASP relaxed eleven defect structures with PBEsol, and then, with r²SCAN+rVV10, the best at each charge that the defect held. A relaxation stops, often at its first step in the second functional, once it is predicted to gain under 4 meV more in the first or 8 meV in the second, and that gain is counted. One that runs out of steps may have up to 50 meV left. The size correction (after Kumagai and Oba) uses a static permittivity of 4.9 to 7.4 by axis. Of three sites it is on the one that is lowest at a charge of 0, by 0.67 and 1.08 eV in PBEsol. Its other charges were started only there, and on another site its levels may differ. Of the six sites that C has, only three were calculated.", "The band edges are HSE06's, by our DFT code, 2.9 eV apart. Aligned by the mean electrostatic potential, HSE06's valence-band top lies 0.41 eV below r²SCAN+rVV10's, and its conduction-band bottom 0.38 eV above r²SCAN+rVV10's, whose gap is 2.07 eV with the supercell's settings. Unless it is said below, a deep level stays put while those edges move, so its depth changes by that edge's shift.", "The defect's levels aren't settled, since at a charge of +2, −1 and −2 a run didn't finish or didn't settle.", "The study goes on without counting those runs of the defect, so none of the numbers below is settled. That leaves no calculated state at a charge of +2, −1 and −2, though one there may be stable. It may lie far lower, so any formation energy below may be far too high, and any charge beyond those that were calculated is a guess. The states that are counted give no level in the gap.", "At a charge of 0, one H atom nearby moves 2.1 Å, into the empty site, and then has 1 C at 1.09 Å, and 3 atoms have between them formed 1 C–H bond of 1.09 Å and 1 C–C bond of 1.51 Å.", "Formation energy, not settled: 0.71 eV with the Fermi level in mid-gap (0.71 eV at the valence-band top and 0.71 eV at the conduction-band bottom), with a chemical potential, counted from the element at 0 K, of 0.00 eV for C, in equilibrium with elemental C, solid CO₂ from the Materials Project, solid H₂O from the Materials Project and solid NH₄HCO₃ from the Materials Project. By these energies the crystal can't form from H₂, N₂ and O₂ at 1000 K and 1 bar (−0.71 eV for H, −1.03 eV for N and −1.10 eV for O), so, of the growths that its competing phases allow, the one that needs the least of those gases is taken, whether or not it is the best. These energies put the crystal 274 meV per atom above its competing phases of other formulas, so it is taken as level with them, which narrows the chemical potentials' range or fixes them.", "At a charge of +2, −1 and −2 at least one starting structure didn't settle, or rearranged the whole cell, and is left out.", "The remaining notes are on the crystal's structure and ground state.", "Its volume ends 8% smaller than in the measured structure from which it began."], "on_the_method": {"known_error": "This sort of defect wasn't checked systematically, but donors' levels deeper than 0.1 eV were 0.4 eV from measured ones on average, and anion vacancies' 0.6 eV; formation energies were 0.5 eV off for Schottky and Frenkel pairs, nearly all in halides, and a like calculation of neutral oxygen vacancies was 0.8 eV off."}}, "run_times": {"this_property": ["Our DFT code, r²SCAN single point, 2 runs (58 atoms): 11 s (18 k-points) and 31 s (72 k-points) on 16 vCPUs (AMD EPYC).", "Our DFT code, r²SCAN single point with band energies, 3 runs (58 atoms): from 22 s (18 k-points, bands at 32 k-points) to 41 s (18 k-points, bands at 96 k-points) on 16 vCPUs, summing to 87 s.", "Our DFT code, HSE06 single point with band energies (58 atoms, 18 k-points, bands at 2 k-points): 6.9 min on 32 vCPUs (AMD EPYC).", "Our DFT code, r²SCAN DFPT Γ-point phonons, permittivity and Born charges with their ground state (58 atoms, 24 k-points, further k-points of its own for the field's response): 6.9 min on 16 vCPUs (AMD EPYC).", "pydefect, finite-size charge corrections, 5 runs: 2 to 3 s each on 4 vCPUs (AMD EPYC), summing to 11 s.", "Its runs, timed or not, include those on the perfect crystal, and any on an element, but not those behind its hull of competing phases."]}}